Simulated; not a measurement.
{"formula": "HfZr2Ni2Rh2As4", "space_group": "Pm", "property": "Bader charges", "method": {"name": "r²SCAN, with Bader's analysis of the density", "program": "our DFT code", "known_error": "In our tests on over 100 crystals, our DFT code's and VASP's mean charges of an element differed by 0.01 e in the median, and by about 0.3 e at most, in perchlorates, where our DFT code's match a calculation with all the electrons."}, "notes": ["Sites are numbered by element in the order of the structure's list, and are given only where an element's atoms differ by 0.05 e or more.", "A Bader charge is not an oxidation state: in a salt it's usually smaller, and in an alloy it also counts how the atoms share the space.", "Our own script averages the atoms' charges, and gives any maximum of the density on a bond between two like atoms of a non-metal or metalloid to those atoms.", "Electrons between the atoms, as in an electride, count as an atom's unless the density has a maximum there.", "The values leave out spin–orbit coupling."], "values": {"mean_charges_e": {"Hf": 1.75, "Zr": 1.63, "Ni": -0.22, "Rh": -0.65, "As": -0.81}, "charges_of_unlike_sites_e": {"Rh1": -0.73, "Rh2": -0.57, "As1": -0.88, "As2": -0.97, "As3": -0.65, "As4": -0.75}, "mean_basin_volumes_Å3": {"Hf": 13.5, "Zr": 13.6, "Ni": 13.0, "Rh": 18.5, "As": 20.1}}, "structure": {"cell": {"a": 6.501, "b": 3.856, "c": 7.339, "beta": 90.58}, "sites": [["Hf", "1a", 0, 0, 0], ["Zr", "1b", 0.0631, 0.5, 0.632], ["Zr", "1b", 0.5436, 0.5, 0.4829], ["Ni", "1a", 0.8881, 0, 0.3703], ["Ni", "1b", 0.1508, 0.5, 0.2558], ["Rh", "1a", 0.3587, 0, 0.7469], ["Rh", "1b", 0.6867, 0.5, 0.8742], ["As", "1a", 0.2635, 0, 0.4064], ["As", "1a", 0.762, 0, 0.6795], ["As", "1b", 0.3088, 0.5, 0.9612], ["As", "1b", 0.7848, 0.5, 0.1971]], "relaxed_in": "r²SCAN", "starting_structure": "a calculated one from the Open Quantum Materials Database"}, "ground_state": {"method": "r²SCAN", "program": "our DFT code", "energy_above_hull_meV_per_atom": 73, "magnetic_order": "none"}, "run_times": {"this_property": ["Our DFT code, r²SCAN single point with Bader charges (11 atoms, 480 k-points): 24 s on 16 vCPUs (AMD EPYC)."]}}